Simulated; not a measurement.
{"formula": "CdCoCl4", "space_group": "C2/m", "property": "one free layer's structure and bands, and the energy to peel it off the crystal", "method": {"name": "r²SCAN+U+rVV10 (U = 2.3 eV on Co), with HSE06 for the gap that is marked so", "program": "dft", "known_error": "Layers with moments or a Hubbard U are all but untested against measurement, and in our tests of r²SCAN+rVV10 on others its exfoliation energies lay within the wide scatter of measurements for three crystals and 35% under the one measurement for a fourth, the gaps of 11 monolayers were on average a fifth narrower than tunnelling spectra give on a substrate (which itself narrows them), and the ionisation energies of three dichalcogenides were within 0.15 eV of the usual values on a substrate, so that with the narrow gaps their affinities came out 0.4 to 0.6 eV too large, while wide-gap BN's ionisation energy was 1.5 eV too small. Those tests were all without HSE06."}, "notes": ["The gap is called direct or indirect in the zone of the layer's magnetic cell.", "The layer's gap and levels depend on the Hubbard U, and on the program: in our tests on three such layers, two programs' gaps differed by 0.03 to 0.5 eV.", "The layer's values leave out spin–orbit coupling.", "The free layer keeps the order of spins that it has within the crystal, and no other was tried.", "The shortest contact between the crystal's layers is Cl–Cl.", "The layer was relaxed with about 14 Å of vacuum between its images, keeping its symmetry, and wasn't tested for distortions or unstable vibrations. Its cell is converged to about 0.3% by its stress, with any steps made between relaxations in fixed cells.", "The space group and the ground state are the bulk crystal's, as are the sizes of the errors in the later notes, though their warnings about the method hold for the layer too.", "The remaining notes are on the crystal's structure and ground state.", "In our tests on five chlorides and bromides, the gap in r²SCAN with a U was up to 1.5 eV too narrow.", "r²SCAN+U+rVV10 can choose the wrong magnetic order, or give one to a crystal that really has none."], "caution": "Some of these results are doubtful; see the notes after them.", "structure": {"free_layer": {"layer_group_in_its_standard_setting": "p2/m11", "cell": {"a": 3.676, "b": 12.895, "gamma": 90.0}, "columns": ["element", "x", "y", "height_Å", "moment_within_its_sphere_μB"], "atoms": [["Cd", 0.0, 0.0, 0.0, 0.0], ["Cd", 0.0, 0.5, 0.0, 0.0], ["Co", 0.5, 0.25, 0.0, 2.69], ["Co", 0.5, 0.75, 0.0, -2.69], ["Cl", 0.5, 0.4065, -1.415, 0.03], ["Cl", 0.5, 0.9065, -1.415, -0.03], ["Cl", 0.0, 0.1745, -1.35, 0.07], ["Cl", 0.0, 0.6745, -1.35, -0.07], ["Cl", 0.0, 0.3255, 1.35, 0.07], ["Cl", 0.0, 0.8255, 1.35, -0.07], ["Cl", 0.5, 0.0935, 1.415, 0.03], ["Cl", 0.5, 0.5935, 1.415, -0.03]], "relaxed_in": "r²SCAN+U+rVV10 (U = 2.3 eV on Co)"}, "bulk_crystal": {"cell": {"a": 13.16, "b": 3.682, "c": 6.455, "beta": 118.89}, "sites": [["Cd", "2a", 0, 0, 0], ["Co", "2d", 0, 0.5, 0.5], ["Cl", "4i", 0.1176, 0, 0.7665], ["Cl", "4i", 0.3788, 0, 0.6934]], "relaxed_in": "r²SCAN+U+rVV10 (U = 2.3 eV on Co)", "starting_structure": "a calculated one from the Alexandria database"}}, "values": {"exfoliation_energy_meV_per_Å2": 12.5, "exfoliation_energy_meV_per_atom": 50, "exfoliation_energy_from_a_better_stacking_meV_per_Å2": 12.8, "layer_band_gap_eV": 3.34, "layer_gap_is_direct": null, "layer_least_direct_gap_eV": 3.36, "layer_least_direct_gap_at": "Γ", "layer_band_gap_hse06_eV": 4.41, "layer_ionisation_energy_eV": 7.95, "layer_electron_affinity_eV": 4.61, "layer_magnetic_order": "antiferromagnetic", "layer_thickness_between_outermost_nuclei_Å": 2.83, "layer_strain_when_freed_percent": {"least": -0.2, "greatest": -0.1}, "layer_spacing_in_the_crystal_Å": 5.76, "shortest_contact_between_layers_Å": 3.6}, "ground_state": {"method": "r²SCAN+U+rVV10", "program": "dft", "energy_above_hull_meV_per_atom": 16, "magnetic_order": "antiferromagnetic"}, "notes_on_the_results": {"notes": ["By an estimate from runs of rigid layers, the crystal would gain 0.3 meV/Å² by sliding its layers to another stacking.", "The layer's gap comes out indirect, with its valence top at Γ and its conduction bottom at S, but by under 0.1 eV, too little for the method to settle.", "In HSE06, by the DFT code, at the same positions and without spin–orbit coupling, the layer's gap is 4.41 eV. The crystal's gap in HSE06 is 4.37 eV.", "The cell given is the layer's magnetic one, with 2 times the area of its chemical cell.", "Its electrons with a Hubbard U keep the orbitals that they fill in the crystal."]}, "run_times": {"this_property": ["r²SCAN+U+rVV10 single point, 7 runs (12 atoms, 60 k-points, spin-polarised): 10 to 17 s each on 16 vCPUs (Intel Xeon), summing to 97 s.", "r²SCAN+U+rVV10 single point, 2 runs (12 atoms, 12 k-points, spin-polarised, cell with vacuum): 57 to 81 s each on 4 vCPUs (Intel Xeon).", "r²SCAN+U+rVV10 relaxation in a fixed cell, 4 runs (12 atoms, 12 k-points, spin-polarised, cell with vacuum): from 25 s to 33 s (both of those: 4 steps) on 16 vCPUs (Intel Xeon), summing to 2.0 min.", "r²SCAN+U+rVV10 single point with band energies, 2 runs (12 atoms, 12 k-points, spin-polarised, cell with vacuum): 41 s (bands at 37 k-points) and 65 s (bands at 31 k-points) on 16 vCPUs (Intel Xeon).", "HSE06 single point with band energies (12 atoms, 10 k-points, bands at 4 k-points, spin-polarised, cell with vacuum): 58 s on 32 vCPUs (Intel Xeon).", "HSE06 single point with band energies (12 atoms, 25 k-points, bands at 6 k-points, spin-polarised): 1.8 min on 16 vCPUs (Intel Xeon).", "Together these used 2.6 vCPU-hours."]}}